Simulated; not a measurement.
{"formula": "Tl2Hg3Se4", "space_group": "C2/c", "property": "the band gap in the modified Becke–Johnson potential, a semilocal stand-in for a hybrid", "method": {"name": "the mBJ potential, starting from the crystal as relaxed in r²SCAN+rVV10", "program": "VASP 6.6.1", "run_in": "mBJ", "in_general": "Tran and Blaha's potential (2009) is made for gaps. It is self-consistent on the ground state's structure and magnetic order, without spin–orbit coupling. In our tests against measured gaps, it erred by 0.2 eV without bias for 29 common s–p semiconductors, where r²SCAN was 0.55 too low. mBJ averaged 0.7 too low for wide-gap insulators, 0.4 for empty d shells and 1.3 for copper(I). Open d shells can be far off. VASP gives the potential and its levels, and our own scripts find the band edges.", "caveats": ["The authors of mBJ fitted its two parameters to the measured band gaps of 23 solids, and this crystal may have been among them."]}, "structure": {"cell": {"a": 12.01, "b": 6.972, "c": 13.282, "beta": 116.2}, "sites": [["Tl", "8f", 0.1661, 0.0861, 0.0472], ["Hg", "4e", 0, 0.1349, 0.25], ["Hg", "8f", 0.0572, 0.3802, 0.6528], ["Se", "8f", 0.0987, 0.3597, 0.4325], ["Se", "8f", 0.1839, 0.1026, 0.7624]], "relaxed_in": "r²SCAN+rVV10", "starting_structure": "a measured one from the Crystallography Open Database"}, "values": {"band_gap_in_mBJ_in_eV": 1.62, "excess_of_the_least_direct_gap_over_the_band_gap_in_mBJ_in_eV": 0.14}, "notes_on_the_results": {"notes": ["Band gap in mBJ, by VASP, on the structure that r²SCAN+rVV10 gave: 1.62 eV, indirect, from a point near k = (0.87, 0.32, −0.3) to Γ. The least direct gap is 1.76 eV, at Γ. Here k is in the reciprocal axes of the conventional cell.", "The potential's strength c, which follows from the cell's mean of |∇ρ|/ρ, is 1.26. Becke and Johnson's own potential has c = 1.", "Band gap in r²SCAN+rVV10 itself, by our DFT code in the ground state: 1.35 eV, indirect, from a point near k = (0.87, 0.32, −0.32) to Γ."]}, "run_times": {"this_calculation": ["VASP, mBJ ground state and band-edge search (18 atoms, 24 k-points): 14 min on 16 vCPUs (Intel Xeon)."]}}